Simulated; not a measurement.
{"formula": "HfNi4Al8", "space_group": "I4/mmm", "property": "relaxed structure and formation energy", "method": {"name": "r²SCAN", "program": "dft", "known_error": "On alloys and other crystals with few anions or none in our tests, it missed measured formation enthalpies by 0.05 eV per atom and volumes by 1.5% on average. Its competing phases and elements may have used any of our builds. Put on one zero, their energies agreed within 0.13 meV per atom in nine of ten, but about one magnetic run in fifty ended in another state."}, "notes": ["A learned potential took the relaxation's first steps, and DFT finished it. No distortion of lower symmetry was looked for, except any that an order of spins or orbitals brings, so the crystal may be unstable against one.", "The values with spin–orbit coupling rest on a further run, with no atom moved. All the others leave it out.", "The hull is built from a list of measured and predicted phases of these elements, in the same method. Most of those were relaxed by a learned potential and then loosely by DFT, which in a few left the potential's cell as it was.", "In our tests the cohesive energies of 22 transition metals missed by 0.4 eV per atom on average, and a compound carries its elements' errors in proportion.", "The states at the Fermi level are averaged over about 0.1 eV.", "A label such as Al1 counts that element's sites, in the structure's order.", "The formation energy is relative to hcp Hf, ferromagnetic fcc Ni and fcc Al.", "Our list of phases has no other structure of this formula, so none was compared."], "values": {"formation_energy_eV_per_atom": -0.578, "energy_above_hull_meV_per_atom": 33, "cohesive_energy_eV_per_atom": 4.71, "band_gap_eV": 0.0, "states_at_fermi_level_per_eV_per_atom": 0.43, "unenhanced_sommerfeld_coefficient_mJ_per_K2_per_mol_of_atoms": 1.01, "density_g_per_cm3": 5.89, "volume_Å3_per_atom": 13.65, "magnetic_order": "none", "formation_energy_with_spin_orbit_eV_per_atom": -0.576, "band_gap_with_spin_orbit_eV": 0.0, "states_at_fermi_level_with_spin_orbit_per_eV_per_atom": 0.43, "dimensions_of_bonding": 3, "is_polar": false, "nearest_neighbours_Å": {"Ni–Al": 2.46, "Hf–Al": 2.86}, "neighbours": {"Hf": "12 Al (4 at 2.86 and 8 at 3.11 Å) and 8 Ni at 3.23 Å", "Ni": "8 Al (4 at 2.46 and 4 at 2.56 Å), 2 Ni at 2.51 Å and 2 Hf at 3.23 Å [icosahedron]", "Al1": "4 Ni at 2.56 Å, 9 Al (5 at 2.69 to 2.72 and 4 at 3.15 Å) and 1 Hf at 2.86 Å", "Al2": "4 Ni at 2.46 Å, 6 Al (2 at 2.60, 2 at 2.71 and 2 at 2.72 Å) and 2 Hf at 3.11 Å [distorted icosahedron]"}, "lowest_mixture_of_other_formulas": [{"formula": "Ni2Al3", "space_group": "P-3m1", "share_of_atoms": 0.769, "formation_energy_eV_per_atom": -0.64, "structure_is_from": "the Materials Project"}, {"formula": "HfAl2", "space_group": "P6_3/mmc", "share_of_atoms": 0.231, "formation_energy_eV_per_atom": -0.512, "structure_is_from": "the Materials Project"}], "energy_above_that_mixture_meV_per_atom": 33}, "structure": {"cell": {"a": 8.415, "c": 5.011}, "sites": [["Hf", "2a", 0, 0, 0], ["Ni", "8f", 0.25, 0.25, 0.25], ["Al", "8i", 0.3402, 0, 0], ["Al", "8j", 0.2817, 0.5, 0]], "relaxed_in": "r²SCAN", "before_relaxation": {"source": "a guess, made by putting other elements into another crystal's structure, and relaxing or resizing it with learned potentials", "space_group": "I4/mmm", "cell": {"a": 8.4, "c": 5.012}, "sites": [["Hf", "2a", 0, 0, 0], ["Ni", "8f", 0.25, 0.25, 0.25], ["Al", "8i", 0.3389, 0, 0], ["Al", "8j", 0.2811, 0.5, 0]]}}, "notes_on_the_results": {"notes": ["The relaxed crystal is itself among the listed phases, one built by analogy with a form of HfFe₄Al₈.", "No lower state came from starting with parallel or opposed spins."]}, "run_times": {"relaxation_and_ground_state": ["The learned potential PET-OMat, first guess at the structure, which DFT may not use (13 atoms): 10 s on 4 vCPUs (AMD EPYC).", "r²SCAN single point, 7 runs (13 atoms): from 9 s (180 k-points, light settings) to 18 s (180 k-points, spin-polarised, light settings) on 4 vCPUs (AMD EPYC), summing to 96 s.", "r²SCAN single point, 3 runs (26 atoms, spin-polarised, light settings): from 14 s (90 k-points) to 28 s (128 k-points) on 16 vCPUs, summing to 62 s.", "r²SCAN relaxation (13 atoms, 256 k-points, 5 steps): 9 s on 16 vCPUs (AMD EPYC).", "r²SCAN single point with band energies (13 atoms, 256 k-points, bands at 140 k-points): 10 s on 16 vCPUs (AMD EPYC).", "r²SCAN single point with density of states (13 atoms, 6×6×6 k-mesh, 12×12×12 k-mesh for the density of states): 8 s on 16 vCPUs (AMD EPYC).", "r²SCAN+SOC single point with density of states (13 atoms, 6×6×6 k-mesh, 12×12×12 k-mesh for the density of states): 28 s on 16 vCPUs (AMD EPYC).", "Together these used 38 vCPU-minutes."]}}